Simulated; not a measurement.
{"what": "The passage of one Sn atom through monolayer 1H-WS₂ with no defect.", "series": ["Metals through monolayer 1H-WS₂ with no defect (the metal changes)", "Sn through openings in monolayer 1H-WS₂ (the opening changes)", "Sn through sheets with no defect (the sheet changes)"], "method": "Plane-wave PAW DFT in our DFT code, with a smooth cutoff about 330 eV, Gaussian smearing of 0.01 eV, a dipole correction and a search for lower electronic states at each minimum and top. Structures, and every value that names no other method, are from r²SCAN+rVV10 on Γ alone, at its own lattice constant. The values of HSE06+rVV10, rev-vdW-DF2, RPBE are single points at those structures, and not their own minima or saddles. HSE06's rVV10 has our DFT code's own fitted damping. RPBE has no dispersion. Each value under energies includes the change that r²SCAN+rVV10 gave on a Γ-centred 3×3 k-mesh. The periodic cell is neutral, with one guest, and the sheet free-standing, with no substrate, metal film or field. Energies are static, with no zero-point or thermal terms, and with collinear spin and no spin–orbit coupling.", "search": "The learned potential PET-MAD-S 1.6 proposed the structures: it dropped the atom on up to ten spots of each face (or of one, where they're alike) and put it at 16 random places in the sheet, all within 2.4 Å of the cell's middle, and relaxed 7 ways through, of which 3 had their minima relaxed in DFT. The minima and tops given here were then relaxed in r²SCAN+rVV10, with every atom free and the cell fixed, the tops by a climbing elastic band. The atom was also dropped on any of the usual sites that those lacked in r²SCAN+rVV10 itself. The path is the lowest over all those hops, which may be joined through copies by symmetry. Hops that looked far lower than the highest weren't climbed. No path was tried on which the atom stays behind in place of one of the sheet's, so a lower route may exist.", "lab_check": "The barriers are unchecked, as we found no measured one for a metal's passage through a known opening. Against related measurements, mostly on supported sheets or bulk crystals, r²SCAN+rVV10 missed two of our marks. Taking a top under the free atom's energy plus 0.3 eV as passable, it gave 4 of 5 reported outcomes (3 of them inferred with DFT's help), but not the only one that was blocked, Au at bilayer silica. For K on graphene it gave a binding 46% (0.46 eV) stronger, and a height just over 7% lower, than those on graphite, against marks of 25% and 7%. It met our marks on 6 bond lengths in graphene's holes (1.2% off on average; 4 are EXAFS fits of N-doped carbon powders) and on adatoms' sites and magnetism (5 of 6 right, but not Co's site).", "known_errors": "The search can miss a lower path or minimum. A second one, with other random starts and twice the effort, moved 5 of 58 random cases' barriers by over 0.1 eV: one down by 0.4 eV (53%), and four up by 8 to 14%. Another learned potential led DFT to a barrier over 0.1 eV lower in 2 of 27 (by 4 to 5%), and to such a deeper minimum in 1 of 28 (by 7% of its binding). Cells about twice as large moved 10 barriers by 0.05 eV on average (1.5% of their mean, but 45% of the smallest), and their binding energies by up to 7%, though the cases that depend most on the k-mesh weren't among them. In 4 cases VASP, on the same structures, differed by up to 0.02 eV in the barrier (at most 8%) and up to 0.13 eV in the binding energy (29% of that one).", "definitions": "A minimum counts if the guest has pulled none of the sheet's atoms from its place, or else only where no other was found. A landing is the lowest such one that an atom dropped from that side relaxed into, which can lie within the sheet, or at which the proposed paths stopped at over 2.1 Å from the middle on that side, if the way from there has the same top. A barrier is the path's top over that landing, so it leaves out the energy to get away again afterwards. The binding energy is the free atom's and the empty sheet's, less that of the deepest minimum that counts, which needn't lie on the path. A height is over the sheet's middle plane, as that lies about the atom. The solid metal is β-Sn.", "empty_sheet": {"cell": "W27S54", "unstrained_lattice_constant_A": 3.17, "faces_are_alike": true, "widest_straight_channel_radius_to_the_nuclei_A": 1.83, "cell_moment_muB": {"r²SCAN+rVV10": 0.0, "HSE06+rVV10": 0.0, "rev-vdW-DF2": 0.0, "RPBE": 0.0}, "highest_filled_and_lowest_empty_level_from_the_upper_vacuum_eV": {"r²SCAN+rVV10": [-5.95, -3.98], "HSE06+rVV10": [-6.19, -3.83]}}, "free_atom_moment_muB": {"r²SCAN+rVV10": 2.0, "HSE06+rVV10": 2.0, "rev-vdW-DF2": 2.0, "RPBE": 2.0}, "outcome": "In r²SCAN+rVV10 the cell's moment is 2 μB at the upper landing and 0 at the top, so the barrier assumes that the spin changes freely on the way.", "energies": {"barrier_from_above_eV": {"r²SCAN+rVV10": 7.28, "HSE06+rVV10": 6.88, "rev-vdW-DF2": 7.25, "RPBE": 7.71}, "binding_energy_eV": {"r²SCAN+rVV10": 1.01, "HSE06+rVV10": 0.99, "rev-vdW-DF2": 1.03, "RPBE": 0.47}, "top_over_the_free_atom_eV": {"r²SCAN+rVV10": 6.27, "HSE06+rVV10": 5.9, "rev-vdW-DF2": 6.22, "RPBE": 7.24}, "deepest_minimum_over_the_solid_metal_eV": {"r²SCAN+rVV10": 2.38}, "top_over_the_solid_metal_eV": {"r²SCAN+rVV10": 9.66}}, "agreement": {"barrier_from_above": "The 4 functionals span 0.83 eV (11% of r²SCAN+rVV10's value), and agree on the sign.", "binding_energy": "The 4 functionals span 0.56 eV (55% of r²SCAN+rVV10's value), and agree on the sign.", "top_over_the_free_atom": "The 4 functionals span 1.34 eV (21% of r²SCAN+rVV10's value), and agree on the sign."}, "rates": {"about": "log₁₀ of the passages a second of an atom at the upper landing, by Arrhenius's law with an assumed, and not calculated, attempt frequency of 10¹³ per second. It leaves out getting away on the far side, and the atom's leaving by easier ways.", "at_100_C": {"r²SCAN+rVV10": -85.3, "HSE06+rVV10": -79.9, "rev-vdW-DF2": -84.9, "RPBE": -91.1, "spread_in_decades": 11.2}, "at_400_C": {"r²SCAN+rVV10": -41.5, "HSE06+rVV10": -38.5, "rev-vdW-DF2": -41.3, "RPBE": -44.7, "spread_in_decades": 6.2}}, "landing_from_above": {"height_A": 4.12, "nearest_neighbours_A": {"S": [2.57]}, "guest_hirshfeld_moment_muB": 1.4, "guest_bader_charge_e": 0.27, "largest_move_of_a_sheet_atom_A": 0.02, "cell_moment_muB": {"r²SCAN+rVV10": 2.0, "HSE06+rVV10": 2.0, "rev-vdW-DF2": 2.0, "RPBE": 2.0}, "highest_filled_and_lowest_empty_level_from_the_upper_vacuum_eV": {"r²SCAN+rVV10": [-4.63, -3.92], "HSE06+rVV10": [-4.77, -3.78]}}, "top_of_the_path": {"height_A": 1.12, "nearest_neighbours_A": {"S": [2.27, 2.47], "W": [2.48, 2.75, 3.01]}, "guest_hirshfeld_moment_muB": 0.0, "guest_bader_charge_e": 0.92, "sheet_bonds_opened": ["S–W from 2.41 to 4.50 Å", "S–W from 2.41 to 3.35 Å"], "sheet_bonds_made": ["S–W from 3.98 to 2.65 Å", "S–W from 3.98 to 2.73 Å"], "largest_move_of_a_sheet_atom_A": 1.3, "cell_moment_muB": {"r²SCAN+rVV10": 0.0, "HSE06+rVV10": 0.0, "rev-vdW-DF2": 0.0, "RPBE": 0.0}, "highest_filled_and_lowest_empty_level_from_the_upper_vacuum_eV": {"r²SCAN+rVV10": [-5.02, -4.17], "HSE06+rVV10": [-5.23, -4.04]}, "energy_of_bending_the_sheet_alone_eV": 9.14}, "path": {"about": "From above to below, in r²SCAN+rVV10, without the finer mesh. Energies count from the landing from above, and the images' include the smearing's entropy.", "steps": [{"minimum_eV": 0.0, "height_A": 4.12, "nearest_neighbours_A": {"S": [2.57]}}, {"hop": "climbed", "top_eV": 7.24, "images_height_A": [4.12, 3.91, 3.29, 2.54, 1.65, 1.12, 0.67, 0.35, 0.0], "images_eV": [0.0, 0.24, 1.31, 3.25, 5.77, 7.24, 6.83, 6.53, 6.41], "images_cell_moment_muB": [2.0, 2.0, 2.0, 0.0, 0.0, 0.0, 0.0, 0.0, 0.0]}, {"minimum_eV": 6.41, "height_A": 0.0, "nearest_neighbours_A": {"S": [2.35, 2.35], "W": [2.44, 2.71, 2.71]}}, {"hop": "a copy of another by symmetry", "top_eV": 7.24, "images_height_A": [-0.0, -0.35, -0.67, -1.12, -1.65, -2.54, -3.29, -3.91, -4.12], "images_eV": [6.41, 6.53, 6.83, 7.24, 5.77, 3.25, 1.31, 0.24, 0.0], "images_cell_moment_muB": [0.0, 0.0, 0.0, 0.0, 0.0, 0.0, 2.0, 2.0, 2.0]}, {"minimum_eV": 0.0, "height_A": -4.12, "nearest_neighbours_A": {"S": [2.57]}}], "higher_paths_tops_eV": [8.15]}, "structures": {"about": "Cartesian positions in Å, from r²SCAN+rVV10, of the guest and of 24 of the sheet's atoms about its way.", "cell": [[14.265, 8.236, 0.0], [-14.265, 8.236, 0.0], [0.0, 0.0, 17.0]], "empty": ["W 3.17 1.83 0.00", "S -3.17 3.66 1.56", "S -3.17 3.66 -1.56", "W 0.00 1.83 0.00", "S 1.59 0.92 1.56", "S 1.59 0.92 -1.56", "W -1.58 4.58 0.00", "S 0.00 3.66 1.56", "S 0.00 3.66 -1.56", "W 1.59 4.58 0.00", "S 3.17 3.66 1.56", "S 3.17 3.66 -1.56", "W 0.00 -3.66 0.00", "W -1.58 -0.92 0.00", "S 0.00 -1.83 1.56", "S 0.00 -1.83 -1.56", "W 1.59 -0.92 0.00", "S 3.17 -1.83 1.56", "S 3.17 -1.83 -1.56", "S -3.17 -1.83 1.56", "S -3.17 -1.83 -1.56", "W -3.17 1.83 0.00", "S -1.58 0.92 1.56", "S -1.58 0.92 -1.56"], "landing_from_above": ["Sn -1.58 0.92 4.11", "W 3.17 1.83 0.00", "S -3.17 3.66 1.56", "S -3.17 3.67 -1.57", "W 0.02 1.84 -0.01", "S 1.58 0.92 1.56", "S 1.59 0.91 -1.57", "W -1.59 4.57 0.00", "S 0.00 3.66 1.56", "S 0.00 3.67 -1.57", "W 1.58 4.58 0.00", "S 3.17 3.66 1.56", "S 3.17 3.66 -1.56", "W 0.00 -3.66 0.00", "W -1.58 -0.94 -0.01", "S 0.00 -1.83 1.56", "S 0.01 -1.84 -1.57", "W 1.58 -0.91 0.00", "S 3.17 -1.83 1.56", "S 3.17 -1.83 -1.56", "S -3.17 -1.83 1.56", "S -3.18 -1.84 -1.57", "W -3.19 1.84 -0.01", "S -1.58 0.92 1.54", "S -1.59 0.92 -1.56"], "top_of_the_path": ["Sn -0.24 0.96 1.34", "W 3.45 1.63 -0.03", "S -3.18 3.73 1.62", "S -3.16 3.56 -1.48", "W 1.08 2.54 -0.04", "S 2.15 0.69 1.91", "S 1.70 0.73 -1.46", "W -1.63 4.67 0.00", "S 0.06 4.02 1.57", "S -0.01 3.85 -1.63", "W 1.53 5.01 -0.09", "S 3.02 3.63 1.40", "S 3.06 3.61 -1.58", "W -0.03 -3.68 0.08", "W -1.76 -1.06 0.26", "S -0.01 -1.98 1.76", "S -0.06 -1.77 -1.34", "W 1.68 -1.05 0.18", "S 3.33 -1.96 1.63", "S 3.16 -1.87 -1.51", "S -3.40 -2.03 1.68", "S -3.19 -1.83 -1.48", "W -3.32 1.81 0.20", "S -2.31 0.62 2.21", "S -1.61 0.88 -1.13"]}, "run_times": ["relaxation with r²SCAN+rVV10 in our DFT code (3 atoms): 5 s on 8 vCPUs (AMD EPYC).", "starting structures, relaxed by the learned potential PET-MAD-S 1.6 (81 atoms): 47 s on 4 vCPUs (AMD EPYC).", "r²SCAN+rVV10 relaxations in our DFT code, with searches for lower electronic states, 8 runs (81 to 82 atoms): 54 to 268 s each on 16 vCPUs (AMD EPYC).", "a search for resting places and paths, by the learned potential PET-MAD-S 1.6 (82 atoms): 1,497 s on 8 vCPUs (AMD EPYC).", "r²SCAN+rVV10 climbing elastic band in our DFT code, with a search for lower electronic states at its top, 5 runs (82 atoms): 881 to 1,436 s each on 16 vCPUs (AMD EPYC).", "single points in our DFT code, with searches for lower electronic states, by r²SCAN+rVV10, rev-vdW-DF2, RPBE, 4 runs (1 to 82 atoms): 109 to 435 s each on 16 vCPUs (AMD EPYC).", "HSE06+rVV10 single point in our DFT code, started from r²SCAN+rVV10's, with searches for lower electronic states, 4 runs (1 to 82 atoms): 22 to 36 s each on one H200.", "single points in our DFT code, with searches for lower electronic states, by r²SCAN+rVV10 (81 atoms): 179 s on 16 vCPUs (AMD EPYC).", "r²SCAN+rVV10 relaxation of the solid metal in our DFT code (2 atoms): 19 s on 8 vCPUs (AMD EPYC)."]}